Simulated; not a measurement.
{"formula": "Mg4IrPd3", "space_group": "P4/mmm", "property": "relaxed structure and formation energy", "method": {"name": "r²SCAN", "program": "our DFT code", "known_error": "On alloys and other crystals with few anions or none in our tests, it missed measured formation enthalpies by 0.05 eV per atom and volumes by 1.5% on average. Its competing phases and elements may have used any of our builds. Put on one zero, their energies agreed within 0.13 meV per atom in nine of ten, but about one magnetic run in fifty ended in another state."}, "notes": ["A learned potential took the relaxation's first steps, and DFT finished it. No distortion of lower symmetry was looked for, except any that an order of spins or orbitals brings, so the crystal may be unstable against one.", "The values with spin–orbit coupling rest on a further run, with no atom moved. All the others leave it out. In our tests on six compounds, our DFT code and VASP differed by 0.01 eV per atom on average in the coupling's effect on the formation energy.", "The hull is built from a list of measured and predicted phases of these elements, in the same method. Most of those were relaxed by a learned potential and then loosely by DFT, which in a few left the potential's cell as it was.", "In our tests the cohesive energies of 22 transition metals missed by 0.4 eV per atom on average, and a compound carries its elements' errors in proportion.", "The states at the Fermi level are averaged over about 0.1 eV.", "A label such as Pd1 counts that element's sites, in the structure's order.", "The formation energy is relative to hcp Mg, fcc Ir and fcc Pd (ferromagnetic in r²SCAN, unlike the real metal; the moments lower that metal by about 10 meV per Pd atom)."], "caution": "Some of these results are doubtful; see the notes after them.", "structure": {"cell": {"a": 4.432, "c": 6.246}, "sites": [["Mg", "4i", 0, 0.5, 0.2449], ["Ir", "1a", 0, 0, 0], ["Pd", "1b", 0, 0, 0.5], ["Pd", "1c", 0.5, 0.5, 0], ["Pd", "1d", 0.5, 0.5, 0.5]], "relaxed_in": "r²SCAN", "before_relaxation": {"source": "a guess, made by putting other elements into another crystal's structure, and relaxing or resizing it with learned potentials", "space_group": "P4/mmm", "cell": {"a": 4.423, "c": 6.277}, "sites": [["Mg", "4i", 0, 0.5, 0.2444], ["Ir", "1a", 0, 0, 0], ["Pd", "1b", 0, 0, 0.5], ["Pd", "1c", 0.5, 0.5, 0], ["Pd", "1d", 0.5, 0.5, 0.5]]}}, "values": {"formation_energy_eV_per_atom": -0.645, "energy_above_hull_meV_per_atom": 0, "cohesive_energy_eV_per_atom": 3.93, "band_gap_eV": 0.0, "states_at_fermi_level_per_eV_per_atom": 0.24, "unenhanced_sommerfeld_coefficient_mJ_per_K2_per_mol_of_atoms": 0.58, "density_g_per_cm3": 8.24, "volume_Å3_per_atom": 15.34, "magnetic_order": "none", "formation_energy_with_spin_orbit_eV_per_atom": -0.634, "band_gap_with_spin_orbit_eV": 0.0, "states_at_fermi_level_with_spin_orbit_per_eV_per_atom": 0.24, "dimensions_of_bonding": 3, "is_polar": false, "nearest_neighbours_Å": {"Mg–Ir": 2.69, "Mg–Pd": 2.69}, "neighbours": {"Mg": "2 Ir at 2.69 Å, 6 Pd (2 at 2.69 and 4 at 2.73 Å) and 6 Mg (1 at 3.06, 4 at 3.13 and 1 at 3.19 Å)", "Ir": "8 Mg at 2.69 Å and 6 Pd (2 at 3.12 and 4 at 3.13 Å)", "Pd1": "8 Mg at 2.73 Å, 2 Ir at 3.12 Å and 4 Pd at 3.13 Å", "Pd2": "8 Mg at 2.69 Å, 2 Pd at 3.12 Å and 4 Ir at 3.13 Å", "Pd3": "8 Mg at 2.73 Å and 6 Pd (2 at 3.12 and 4 at 3.13 Å)"}, "lowest_mixture_of_other_formulas": [{"formula": "Mg6IrPd5", "space_group": "Cmmm", "share_of_atoms": 0.9, "formation_energy_eV_per_atom": -0.671, "structure_is_from": "Alexandria"}, {"formula": "MgIr", "space_group": "Cmce", "share_of_atoms": 0.1, "formation_energy_eV_per_atom": -0.401, "structure_is_from": "the Materials Project"}], "energy_above_that_mixture_meV_per_atom": -1}, "notes_on_the_results": {"notes": ["Learned potentials relaxed some other structures of this formula and put them higher, and DFT didn't calculate them, so one may still be lower.", "The relaxed crystal is itself among the listed phases, one built by analogy with a form of Li₃Mg₄Ir.", "No lower state came from starting with parallel or opposed spins."]}, "run_times": {"relaxation_and_ground_state": ["The learned potential PET-MAD, first guess at the structure, which DFT may not use (8 atoms): 12 s on 4 vCPUs (AMD EPYC).", "Our DFT code, r²SCAN single point, 9 runs: from 7 s (8 atoms, 256 k-points, light settings) to 23 s (16 atoms, 128 k-points, spin-polarised, light settings) on 4 vCPUs (AMD EPYC), summing to 2.2 min.", "Our DFT code, r²SCAN single point (16 atoms, 128 k-points, spin-polarised, light settings): 12 s on 16 vCPUs (AMD EPYC).", "Our DFT code, r²SCAN relaxation (8 atoms, 294 k-points, 5 steps): 15 s on 4 vCPUs (AMD EPYC).", "Our DFT code, r²SCAN single point with band energies (8 atoms, 392 k-points, bands at 186 k-points): 16 s on 4 vCPUs (AMD EPYC).", "Our DFT code, r²SCAN single point with density of states (8 atoms, 245 k-points, 1,960-point k-mesh for the density of states): 11 s on 4 vCPUs (AMD EPYC).", "Our DFT code, r²SCAN+SOC single point with density of states (8 atoms, 245 k-points, 1,960-point k-mesh for the density of states): 18 s on 16 vCPUs (AMD EPYC).", "Together these used 21 vCPU-minutes."]}}